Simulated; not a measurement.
{"material": "amorphous Ta₆₇Hf₃₃ oxide", "nominal_atomic_percent": {"Hf": 9.9, "O": 70.01, "Ta": 20.09}, "how_its_cells_were_made": "The learned potential PET-MAD-S 1.6 cooled 6 melts of about 100 atoms (starting temperature 4500 K) at 98 to 99 K/ps, with its pressure corrected to DFT's, to 45% of their starting temperature, and then to 300 K in a few ps. VASP, in r²SCAN+rVV10 without spin, then relaxed each glass's atoms and volume at 0 K. Springs kept the hot anions from pairing. So fast a quench leaves more disorder than a real glass has, and the composition may really crystallise or unmix.", "cell": "Number 2 of 6. One cell's values scatter about the glass's.", "atoms_in_the_cell": {"Hf": 10, "O": 70, "Ta": 20}, "structure": {"method": "A learned potential's quench, last relaxed in r²SCAN+rVV10 by our DFT code.", "cubic_cell_side_angstrom": 11.164, "positions_angstrom": {"Hf": [[10.63, 1.3, 0.61], [8.1, 10.19, 9.91], [11.11, 9.08, 0.28], [3.43, 4.89, 9.76], [2.31, 5.62, 4.79], [2.75, 1.76, 0.25], [10.79, 6.11, 3.18], [4.46, 3.22, 3.71], [5.31, 0.44, 9.57], [6.43, 10.13, 1.67]], "O": [[1.02, 9.84, 4.42], [4.24, 4.78, 5.05], [9.99, 7.41, 0.0], [5.28, 5.02, 8.84], [8.2, 1.51, 5.69], [6.5, 10.08, 8.43], [4.34, 9.5, 6.72], [5.5, 7.4, 7.33], [7.25, 10.87, 3.34], [2.44, 3.39, 8.88], [3.75, 8.7, 9.41], [6.61, 1.0, 1.18], [0.89, 1.78, 10.29], [7.4, 0.94, 9.71], [8.26, 4.62, 9.14], [2.93, 6.25, 8.4], [6.03, 10.81, 5.65], [6.8, 7.92, 2.09], [4.51, 0.99, 7.8], [6.16, 2.99, 4.84], [9.9, 2.09, 8.54], [7.01, 2.68, 7.84], [0.42, 6.6, 5.02], [2.43, 10.94, 6.16], [6.91, 3.41, 10.74], [8.91, 8.91, 3.85], [4.59, 7.53, 0.82], [10.0, 10.79, 10.66], [10.0, 11.09, 4.62], [1.96, 9.13, 0.65], [8.1, 9.63, 6.31], [6.18, 6.09, 3.7], [5.01, 5.03, 0.11], [0.52, 8.78, 9.59], [0.88, 1.62, 7.08], [2.69, 3.75, 0.31], [4.67, 2.19, 10.47], [10.39, 6.86, 7.34], [11.0, 8.12, 2.31], [9.18, 4.08, 6.24], [5.96, 3.82, 2.34], [9.1, 6.3, 4.81], [8.22, 9.34, 0.65], [1.37, 4.59, 6.14], [8.93, 6.55, 2.32], [10.79, 4.31, 4.21], [1.68, 6.43, 2.95], [4.5, 9.96, 1.78], [1.3, 1.79, 1.65], [10.09, 2.12, 2.41], [3.53, 7.01, 5.78], [6.54, 7.93, 5.17], [6.65, 5.13, 6.36], [3.98, 1.57, 4.78], [9.12, 9.0, 8.74], [0.79, 1.62, 4.49], [7.3, 7.17, 10.08], [10.83, 10.24, 6.98], [1.6, 8.42, 7.28], [7.21, 5.68, 0.83], [2.31, 3.82, 3.43], [9.33, 2.54, 11.03], [2.34, 6.19, 11.11], [11.07, 4.4, 8.1], [3.55, 11.11, 10.64], [10.89, 10.65, 1.8], [6.0, 10.05, 10.79], [4.1, 2.11, 1.85], [3.91, 5.41, 2.45], [0.32, 4.66, 1.76]], "Ta": [[2.17, 5.21, 1.48], [0.67, 2.75, 8.52], [5.79, 2.61, 0.92], [5.42, 6.25, 5.62], [3.72, 9.19, 0.16], [10.83, 8.61, 7.96], [4.23, 0.31, 6.12], [5.5, 6.14, 1.72], [6.27, 9.15, 6.82], [3.3, 7.92, 7.69], [8.25, 7.38, 0.59], [7.45, 3.27, 6.16], [10.71, 5.25, 6.31], [10.7, 9.67, 3.36], [7.9, 7.28, 3.86], [6.7, 5.27, 9.99], [0.43, 2.88, 3.18], [8.08, 10.98, 4.99], [8.38, 2.68, 9.4], [0.66, 0.18, 5.77]]}}, "density": {"method": "The volume that VASP's r²SCAN+rVV10 gave after the learned potential's quench.", "known_error": "It was 4% from the measured density (root mean square) in 45 oxide glasses and dense films.", "g_per_cm3": 7.79}, "thermal_conductivity": {"method": "Calculated by the harmonic theory of Allen and Feldman, in r²SCAN+rVV10 without spin, by our plane-wave PAW DFT code. That relaxed the cell's atoms again at its volume, to 0.003 eV/Å, and found its force constants by perturbation theory, at 500 eV and Γ. They were interpolated to 4×4×4 wavevectors, with the long-ranged forces of the Born charges. A mode's diffusivity sums its couplings to the others by the heat flux, and we gave that sum's delta function a Gaussian's standard deviation of 1.1 meV, which is four spacings of the lower half of the modes. The modes have Bose–Einstein statistics, and the structure is frozen at every temperature. Anharmonicity, the long free paths of sound waves, any electrons' heat and a film's interfaces are left out.", "known_error": "It usually reads low, and it failed its check on films. For about 55 bulk oxide glasses at room temperature, it gave a median 0.8 of the measured value, and 0.65 to 1.1 for eight in ten. About a quarter of those were measured as diffusivities, which we multiplied by our own heat capacities. For 19 oxide and nitride films the median was 0.8 too, but that range was 0.5 to 1.6, and it predicted the changes between one laboratory's films no better than assuming none. In–Zn and In–Ga–Zn oxides read 0.45 to 0.75, and no oxide of Hf or Zr could be checked. Other temperatures are nearly unchecked, and the cold values can be much lower still, as Si₃N₄'s was at 100 K.", "cautions": ["Some of these results are doubtful; see the notes after them."], "at_300_k_w_per_m_k": 0.661, "along_x_y_and_z_at_300_k_w_per_m_k": [0.652, 0.649, 0.683], "by_temperature_w_per_m_k": {"100 K": 0.349, "150 K": 0.466, "200 K": 0.551, "250 K": 0.614, "300 K": 0.661, "400 K": 0.722, "500 K": 0.757, "600 K": 0.779}, "notes_on_the_results": {"cautions": ["In this cell, some interpolated modes away from Γ are imaginary, and are left out."]}}, "dielectric_response": {"method": "Perturbation theory in r²SCAN+rVV10 by our DFT code, on a shifted 2×2×2 mesh, with the ions' part from the harmonic modes at Γ. One soft mode can dominate that part in a cell.", "known_error": "These weren't themselves checked against measurements. In 356 oxide cells both constants were a median 2% above those of a method in VASP, whose static constant erred by about 25% against measured oxides. That one was 1.6 to 1.8 times too high for five of nine films with much La or Zr, and only 0.4 to 0.6 of the four highest measured constants, those of Nb₂O₅, SrTa₂O₆, LaLuO₃ and a bismuth borate.", "electronic_dielectric_constant": 4.13, "static_dielectric_constant": 16.9, "mean_born_charges_e": {"Hf": 5.11, "O": -2.43, "Ta": 5.94}}, "run_times": ["r²SCAN+rVV10 relaxation, perturbation theory with a field and Allen–Feldman sums in our DFT code (100 atoms): 705 s on 16 vCPUs (AMD EPYC)."]}